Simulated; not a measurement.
{"formula": "Ca3GeO", "space_group": "Pm-3m", "property": "orbital make-up of the electronic states", "method": {"name": "r²SCAN, with Löwdin's projections of the states", "program": "our DFT code", "known_error": "In our tests on 61 crystals, our DFT code and VASP agreed within 0.05 eV on a centre and 1 point on a share nine times in ten, but another choice of orbitals often changes a share by 10 to 60% of itself, and typically moves a centre by 0.1 eV, or by 0.3 for an early metal's d and 0.7 for a metal's p."}, "notes": ["Our DFT code projects the states on free atoms' orbitals, made orthogonal by Löwdin's method, and our own script averages over energy, so counts and shares are approximate.", "A shell's centre is the mean energy of the middle 80% of its filled states, over all its element's atoms, and its marks are the means around their 10% and 90% points. Its count includes its share of the bonds, so a formally empty shell has one too.", "What a shell has below the lowest energy that is counted, as in the 2s bands of N, O and F, is left out, so its count can be short.", "Energies are from the valence-band top, and states are counted down to −12 eV, or −17 for Ge 4s. A shell may have gaps between its marks, so its centre is a mean and needn't be a level. Weight in a distant band can pull a mark far out, and the centre too.", "The shares of the highest filled and the lowest empty state are means over any states that are degenerate with them. Those within 0.3 eV can differ, since a flatter band nearby can outweigh that state.", "The rest of the states lies in shells that aren't named, such as most elements' outer s, or in no orbital, as between the atoms. Most metals' empty p shells aren't projected on, so their neighbours' counts and shares take in part of that weight.", "The empty d shell of Ca is projected on for the shares, and not for the counts.", "The d shell of Ca is wide enough to take in part of the neighbours' states, so its weight in the filled states can be too high.", "The remaining notes are on the crystal's structure and ground state.", "A measured crystal that otherwise matches it is reported with a distortion to a lower symmetry, which the calculated one lacks."], "caution": "The crystal's structure or ground state is in some doubt; see the notes after the results.", "structure": {"cell": {"a": 4.704}, "sites": [["Ca", "3c", 0, 0.5, 0.5], ["Ge", "1a", 0, 0, 0], ["O", "1b", 0.5, 0.5, 0.5]], "relaxed_in": "r²SCAN", "starting_structure": "a calculated one from the Materials Project"}, "values": {"filled_shells": {"Ge 4s": {"electrons_per_atom": 1.7, "centre_eV": -7.84, "lower_mark_eV": -8.1, "upper_mark_eV": -6.9}, "Ge 4p": {"electrons_per_atom": 4.5, "centre_eV": -1.61, "lower_mark_eV": -2.5, "upper_mark_eV": -0.9}, "O 2p": {"electrons_per_atom": 5.4, "centre_eV": -5.21, "lower_mark_eV": -5.7, "upper_mark_eV": -4.7}}, "shares_within_0.3_eV_of_the_valence_band_top_percent": {"Ge 4p": 79, "Ca 3d": 15, "O 2p": 1, "the rest": 4}, "shares_within_0.3_eV_of_the_conduction_band_bottom_percent": {"Ca 3d": 85, "Ge 4p": 3, "the rest": 11}, "shares_of_the_highest_filled_state_percent": {"Ge 4p": 94, "O 2p": 2, "the rest": 4}, "shares_of_the_lowest_empty_state_percent": {"Ca 3d": 88, "the rest": 12}}, "ground_state": {"method": "r²SCAN", "program": "our DFT code", "energy_above_hull_meV_per_atom": 0, "magnetic_order": "none"}, "notes_on_the_results": {"notes": ["The remaining notes are on the crystal's structure and ground state.", "In r²SCAN, a gap as narrow as this crystal's is often half the real one, or less."]}, "run_times": {"this_property": ["Our DFT code, r²SCAN single point with density of states, 2 runs (5 atoms, 6×6×6 k-mesh, 12×12×12 k-mesh for the density of states): 6 s each on 4 vCPUs (AMD EPYC).", "Of these, the runs added for the analysis of the shells used 24 vCPU-seconds.", "Of these, the runs added for the analysis of the band edges used 24 vCPU-seconds."]}}